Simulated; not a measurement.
{"formula": "Ti2IrPt", "space_group": "P4/mmm", "property": "plasma frequency and Fermi velocity", "method": {"name": "r²SCAN", "program": "The DFT code and BoltzTraP2 26.3.1", "known_error": "In our tests on 28 metals, its plasma frequencies missed the measured ones by 13% in the median and were mostly too high, most of all in the magnets Fe and FeSn, at 1.7 and 2.6 times the measured."}, "notes": ["BoltzTraP2 interpolated the bands from 1014 irreducible k-points. The sums over the Fermi surface are at 300 K, without spin–orbit coupling. The plasma frequency is Drude's, unscreened. All electrons are taken to have one mean free path λ, which isn't calculated. Correlations that make electrons heavier are left out.", "These are the figures of the magnetic order that is given, and can change much with that order.", "The remaining notes are on the crystal's structure and ground state.", "r²SCAN can give a metal moments that are too large, or that the real one lacks, and can choose the wrong order."], "structure": {"cell": {"a": 4.049, "c": 3.688}, "sites": [["Ti", "2e", 0, 0.5, 0.5], ["Ir", "1a", 0, 0, 0], ["Pt", "1c", 0.5, 0.5, 0]], "relaxed_in": "r²SCAN", "starting_structure": "a calculated one from the Alexandria database"}, "values": {"plasma_frequency_eV": 5.22, "rms_fermi_velocity_1e5_m_per_s": 4.86, "resistivity_times_mean_free_path_1e-16_ohm_m2": 9.46, "lowest_plasma_frequency_eV": 5.18, "highest_plasma_frequency_eV": 5.3, "resistivity_times_mean_free_path_along_best_axis_1e-16_ohm_m2": 9.07, "resistivity_times_mean_free_path_along_worst_axis_1e-16_ohm_m2": 10.3}, "ground_state": {"method": "r²SCAN", "program": "dft", "energy_above_hull_meV_per_atom": 34, "magnetic_order": "antiferromagnetic"}, "notes_on_the_results": {"notes": ["The plasma frequency is 5.18 eV in the ab plane and 5.30 along c, with a root mean square of 5.22. On their own k-mesh, these sums have 0.67 states per eV and atom at the Fermi level.", "The resistivity times λ is 9.07 × 10⁻¹⁶ Ω m² in the ab plane and 10.3 along c, with a harmonic mean of 9.46."]}, "run_times": {"this_property": ["r²SCAN single point with band energies, 8 runs (8 atoms, 1,728 k-points, spin-polarised): from 14 s (bands at 72 k-points) to 58 s (bands at 320 k-points) on 16 vCPUs, summing to 3.7 min.", "BoltzTraP2, band interpolation and Boltzmann transport, 4 runs (8 atoms, 22 bands): from 11 s (72 irreducible k-points) to 23 s (1,014 irreducible k-points) on 4 vCPUs (AMD EPYC), summing to 66 s.", "Together these used 63 vCPU-minutes."]}}